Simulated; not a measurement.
{"formula": "Ba2V2Te2O11", "space_group": "P2_1/m", "property": "dielectric response", "method": {"name": "r²SCAN perturbation theory, at 0 K", "program": "dft", "known_error": "In our tests against measurements, in r²SCAN, electronic permittivities under 5, in transition metals' compounds, were typically 10% off (4 crystals), and static ones under 20 were 4% off (85, mostly measured at room temperature)."}, "notes": ["The indices and the reflectance, at normal incidence, hold well below the gap and above the vibrations, and the polarisability is by Clausius and Mossotti's relation. A single permittivity is a mean over directions, and the single index and the reflectance follow from the mean electronic permittivity. The principal indices are listed lowest first, and the birefringence is their spread.", "Tensors have x along a and y in the plane of a and b, and a Born tensor is that of the atom at its site's listed position, with a row for each direction of the field. An element's sites are numbered in the structure's order.", "The listed frequencies are harmonic, at Γ and transverse, with each degenerate set given once. Stability away from Γ wasn't calculated.", "The values leave out spin–orbit coupling.", "The remaining notes are on the crystal's structure and ground state.", "In our tests on thirteen oxides of pentavalent V, the gap in r²SCAN was from 13% narrower than the measured one to 30% wider, and more often wider."], "values": {"static_permittivity": 16.2, "electronic_permittivity": 3.74, "ionic_permittivity": 12.5, "refractive_index": 1.93, "principal_refractive_indices": [1.843, 1.977, 1.982], "birefringence": 0.139, "reflectance_below_the_gap": 0.101, "electronic_polarisability_Å3_per_formula_unit": 31.7, "static_permittivity_tensor": [[9.0, 0, 0.8], [0, 27.3, 0], [0.8, 0, 12.3]], "electronic_permittivity_tensor": [[3.4, 0, -0.02], [0, 3.91, 0], [-0.02, 0, 3.93]], "born_charges_e": [{"site": "Ba1", "mean": 2.87, "tensor": [[3.41, 0, 0.22], [0, 2.23, 0], [0.1, 0, 2.98]]}, {"site": "Ba2", "mean": 3.04, "tensor": [[2.97, 0, -0.47], [0, 2.97, 0], [-0.05, 0, 3.16]]}, {"site": "V1", "mean": 3.42, "tensor": [[3.55, 0, 0.34], [0, 2.6, 0], [0.57, 0, 4.1]]}, {"site": "V2", "mean": 3.45, "tensor": [[2.81, 0, -0.1], [0, 3.66, 0], [-1.19, 0, 3.87]]}, {"site": "Te", "mean": 4.21, "tensor": [[2.57, -0.19, 0.03], [-0.09, 5.65, 0.87], [0.41, 0.85, 4.41]]}, {"site": "O1", "mean": -2.14, "tensor": [[-0.91, 0, -0.1], [0, -3.76, 0], [-0.56, 0, -1.74]]}, {"site": "O2", "mean": -2.65, "tensor": [[-0.8, 0, -0.72], [0, -2.56, 0], [-0.54, 0, -4.6]]}, {"site": "O3", "mean": -1.35, "tensor": [[-2.31, 0, -0.74], [0, -0.74, 0], [-0.49, 0, -0.99]]}, {"site": "O4", "mean": -2.19, "tensor": [[-3.22, 0, -0.6], [0, -1.86, 0], [-0.78, 0, -1.48]]}, {"site": "O5", "mean": -1.83, "tensor": [[-0.86, 0, 0.09], [0, -0.89, 0], [0.1, 0, -3.75]]}, {"site": "O6", "mean": -1.73, "tensor": [[-2.16, 0.04, 0.33], [0.44, -1.58, -0.01], [0.44, 0.01, -1.47]]}, {"site": "O7", "mean": -2.15, "tensor": [[-1.35, -0.51, 0.3], [-0.49, -2.73, 1.59], [0.09, 1.28, -2.36]]}, {"site": "O8", "mean": -1.64, "tensor": [[-1.38, -0.78, 0.39], [-0.82, -2.17, 0.44], [0.47, 0.59, -1.36]]}], "infrared_active_frequencies_cm-1": [48, 64, 67, 80, 82, 96, 96, 105, 106, 110, 116, 122, 142, 153, 155, 167, 185, 189, 199, 211, 213, 242, 257, 258, 272, 296, 315, 335, 349, 352, 360, 370, 376, 403, 445, 455, 539, 593, 698, 723, 734, 764, 785, 819, 896, 912, 951, 967], "permittivity_that_each_adds": [2.27, 0.26, 0.45, 0.29, 0.47, 0.03, 0.3, 0.8, 0.5, 2.24, 0.07, 1.06, 0.05, 0.22, 0.35, 0.18, 0.12, 0.13, 0.02, 0.03, 0.0, 0.11, 0.04, 0.23, 0.64, 0.04, 0.06, 0.07, 0.0, 0.01, 0.05, 0.04, 0.0, 0.02, 0.27, 0.02, 0.15, 0.3, 0.01, 0.16, 0.15, 0.01, 0.03, 0.05, 0.06, 0.04, 0.03, 0.04], "other_optical_frequencies_cm-1": [40, 55, 56, 59, 61, 65, 79, 82, 92, 97, 100, 105, 119, 123, 135, 136, 142, 155, 160, 178, 181, 190, 207, 215, 233, 264, 265, 267, 293, 327, 341, 343, 361, 367, 371, 377, 404, 458, 473, 557, 595, 697, 709, 744, 770, 770, 809, 905, 912, 943, 957], "highest_polar_longitudinal_frequency_cm-1": 993}, "structure": {"cell": {"a": 7.525, "b": 7.684, "c": 9.629, "beta": 93.81}, "sites": [["Ba", "2e", 0.1313, 0.25, 0.3556], ["Ba", "2e", 0.8662, 0.25, 0.9275], ["V", "2e", 0.3887, 0.25, 0.0754], ["V", "2e", 0.6854, 0.25, 0.5131], ["Te", "4f", 0.289, 0.0359, 0.7382], ["O", "2e", 0.1959, 0.25, 0.6464], ["O", "2e", 0.3385, 0.25, 0.8896], ["O", "2e", 0.4846, 0.25, 0.4346], ["O", "2e", 0.6145, 0.25, 0.1175], ["O", "2e", 0.6787, 0.25, 0.6832], ["O", "4f", 0.082, 0.5195, 0.8195], ["O", "4f", 0.1949, 0.5676, 0.5507], ["O", "4f", 0.2957, 0.0751, 0.1422]], "relaxed_in": "r²SCAN", "starting_structure": "a measured one from the Crystallography Open Database"}, "ground_state": {"method": "r²SCAN", "program": "dft", "energy_above_hull_meV_per_atom": 2, "magnetic_order": "none"}, "notes_on_the_results": {"notes": ["Of the 12.5 that the ions add to the mean permittivity, 2.27 comes from the vibration at 48 cm⁻¹ (kinetic energy 37% O, 35% Te and 20% Ba), 2.24 from that at 110 cm⁻¹ (59% O, 17% V and 17% Te) and 1.06 from that at 122 cm⁻¹ (43% O, 39% Ba and 17% V). The polar vibrations' mean frequency, weighted by what each adds and taken over inverse squares, is 84 cm⁻¹.", "The lowest optical vibration's kinetic energy is 57% Te, 20% O and 15% Ba, and the highest one's 70% O and 30% V.", "The structure's symmetry forbids piezoelectricity."]}, "run_times": {"this_property": ["r²SCAN DFPT Γ-point phonons, permittivity and Born charges with their ground state (34 atoms, 3×3×3 k-mesh, further k-points of its own for the field's response): 8 s on one H100 GPU."]}}